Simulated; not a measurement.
{"formula": "Sr2TaN3", "space_group": "C2/c", "property": "point defect", "of": {"defect": "W on Ta's site"}, "method": {"name": "r²SCAN supercell at one k-point, searched from several starting structures in PBEsol, relaxed in VASP, given its energies by single points in our DFT code, corrected for its size, and set against HSE06's band edges", "program": "VASP 6.6.1 for the supercells' structures, with our DFT code for their energies, our DFT code for the band edges and the permittivity, and pydefect 0.10.1 for the correction", "known_error": "Twenty donors' levels were 0.15 eV from measured ones on average, but the seven deeper than 0.1 eV were 0.4 off and the worst 1.4; formation energies were 0.5 eV off for Schottky and Frenkel pairs, nearly all in halides, and a like calculation of neutral oxygen vacancies was 0.8 eV off. All those tests but the oxygen vacancies' had VASP's energies for the supercells, and not our DFT code's. The cells weren't relaxed again in our DFT code, which would usually change the energies only slightly. A capture's relaxation and emission peak are more sensitive to that."}, "notes": ["Charges from +1 to −1 were calculated, in a supercell of 72 atoms whose images lie 10.6 Å apart. There, at one mean-value k-point, away from Γ, VASP relaxed twelve defect structures with PBEsol, and then, with r²SCAN, the best at each charge that the defect held. A relaxation stops, often at its first step in the second functional, once it is predicted to gain under 4 meV more in the first or 8 meV in the second, and that gain is counted. One that runs out of steps may have up to 50 meV left. The size correction (after Kumagai and Oba) uses a static permittivity of 12.4 to 15.8 by axis.", "Where W has a partly filled d or f shell, its levels are less sure, since r²SCAN misplaces such a shell.", "Each charge's spin was chosen at a k-point that splits degenerate levels, and in PBEsol unless another came close there, so a higher one may be the true one. Only the nearest neighbours are listed, so longer bonds may be left out. HSE06 often makes so wide a gap too narrow, by a few tenths of an eV or, in the widest, by over 2 eV, so levels may lie further from one edge or both than is given, and one just inside the true gap may be missed. The edges' error also passes into the formation energies of charged states, and of those with a shallow or localised carrier.", "Spin–orbit coupling is left out, though it is strong in the 5d shell of W, so any level or spin that involves that shell is less sure.", "The remaining notes are on the crystal's structure and ground state.", "The gap in r²SCAN is typically 20 to 30% too narrow, by our tests."], "caution": "Some of these results are doubtful; see the notes after them.", "structure": {"cell": {"a": 6.014, "b": 11.276, "c": 12.593, "beta": 92.23}, "sites": [["Sr", "8f", 0.2309, 0.116, 0.4234], ["Sr", "8f", 0.2445, 0.2013, 0.8594], ["Ta", "8f", 0.2347, 0.4982, 0.3364], ["N", "4e", 0, 0.5822, 0.25], ["N", "4e", 0, 0.9999, 0.25], ["N", "8f", 0.1714, 0.3373, 0.3745], ["N", "8f", 0.2117, 0.0934, 0.0411]], "relaxed_in": "r²SCAN", "starting_structure": "a measured one from the Crystallography Open Database"}, "values": {"host_band_gap_eV": 3.51, "stable_charges": [1, 0, -1], "transition_levels": [{"charges": "+1/0", "above_valence_band_eV": 2.65, "below_conduction_band_eV": 0.86, "kind": "electron localised at the defect"}, {"charges": "0/-1", "above_valence_band_eV": null, "below_conduction_band_eV": null}], "formation_energy_with_fermi_level_at_valence_band_top_eV": {"+1": -2.11, "0": 0.54, "-1": 3.83}, "formation_energy_with_fermi_level_in_mid_gap_eV": -0.36, "growth_for_these_energies": {"favours_the_defect": "most", "chemical_potentials_from_elements_at_0_K_eV": {"W": 0.0, "Ta": -1.38}, "in_equilibrium_with": ["solid TaN from the Materials Project", "solid Sr₅W₂N₇ (structure by analogy)"]}, "unpaired_electrons": {"+1": 0, "0": 1, "-1": 0}, "capture_of_a_carrier": {"charge_before": 0, "captures": "hole", "zero_phonon_line_eV": 2.65, "relaxation_energy_eV": 0.59, "mean_phonon_energy_meV": 72, "huang_rhys_factor": 8.2, "classical_barrier_to_nonradiative_capture_eV": 1.8, "emission_peak_if_radiative_eV": 2.06, "emission_width_at_300_K_eV": 0.52}}, "ground_state": {"method": "r²SCAN", "program": "our DFT code", "energy_above_hull_meV_per_atom": 0, "magnetic_order": "none"}, "notes_on_the_results": {"notes": ["Aligned by the mean electrostatic potential, HSE06's valence-band top lies 0.46 eV below r²SCAN's, and its conduction-band bottom 0.17 eV above r²SCAN's, whose gap is 2.88 eV with the supercell's settings. These values leave out spin–orbit coupling, which hardly changes the ground state's gap. Unless it is said below, a deep level stays put while those edges move, so its depth changes by that edge's shift.", "The formation energies and levels are from single points in our DFT code with r²SCAN, at the same k-point, on the structures that VASP relaxed: the perfect cell's and the defect's at charges of +1, 0 and −1, and also as the trapped electron distorts it. The elements' energies are our DFT code's too, as the chemical potentials are. The structures, the spins, the orbitals that decide which states count and the relaxation that follows a capture are VASP's. So are r²SCAN's own gap and band edges above, and the energy by which the perfect crystal traps a carrier, which therefore compares only roughly with the energies here.", "At the level (+1/0) the electron is localised on a single W (one with 4 N neighbours). Its energy is taken from the orbital that it fills, in the distorted cell with that orbital empty, since r²SCAN would spread it out, and moves with the conduction-band bottom from r²SCAN to HSE06. The level (0/−1) isn't settled, since if the localised electron comes out too deep, it comes out too near the conduction band. The crossing (+1/−1) doesn't depend on that, and lies 2.97 eV above the valence-band top.", "At a charge of +1, it has 4 N at 1.83 to 1.92 Å, where Ta had 4 N at 1.90 to 1.99 Å. At a charge of −1, it has 4 N at 1.85 to 2.08 Å, where Ta had 4 N at 1.90 to 1.99 Å. At a charge of 0 the defect has the localised electron. 54% of its orbital is on one W, with 9% on one Ta and 7% on one N nearby. The W's 4 bonds to N, of 1.83 to 1.92 Å, lengthen by between 0.01 and 0.09 Å.", "At a charge of 0 the defect can capture a hole from the valence-band top, which frees 2.65 eV. The atoms then move, by 2.0 amu^½ Å in mass-weighted distance, and give 0.59 eV to phonons, so the emission peaks at 2.06 eV. Of that relaxation, 0.19 eV is the correction for the cell's size, mostly for the ions' polarisation beyond it. The motion and its forces are only those within the cell. By the forces that set off that motion, the phonons' mean energy is 72 meV, and so the Huang–Rhys factor is 8.2. That makes the band 0.48 eV wide at half its height in the cold, and 0.52 eV at 300 K. The two states' parabolas cross 1.8 eV up, which is the classical barrier to capture without light. Any error in HSE06's gap passes into these energies. Stiff modes rule the phonons' mean energy, so the Huang–Rhys factor is a lower bound. This isn't the light of a transition within W's own d or f shells, which wasn't calculated. In our tests in GaN, this method's emission peaks were 0.15 to 0.9 eV too low.", "By this method an electron also traps itself in the perfect crystal, by perhaps 0.22 eV, so no more than the rest of its depth binds it to the defect.", "These numbers aren't settled, and are only for information. Counted from the valence-band top, the runs put the level (0/−1) at 3.29 eV.", "N₂ is taken as no richer than at 1000 K and 1 bar, and all else is at 0 K. With the Fermi level less than 2.11 eV above the valence-band top its energy is below zero, so it would form until it had pushed the Fermi level back.", "The remaining notes are on the crystal's structure and ground state.", "An estimate puts this formula's other structure higher. It rests on a stored DFT result in our DFT code's r²SCAN+rVV10, shifted by a fit to the scale of our DFT code's r²SCAN. Only the shift depends on a structure that a learned potential relaxed."]}, "run_times": {"this_property": ["Our DFT code, r²SCAN single point, 6 runs: from 11 s (72 atoms, 1 k-point) to 1.8 min (72 atoms, 1 k-point, charged cell) on 4 vCPUs, summing to 4.9 min.", "Our DFT code, HSE06 single point with band energies (24 atoms, 24 k-points, bands at 6 k-points): 3.8 min on 16 vCPUs (AMD EPYC).", "Our DFT code, r²SCAN single point with band energies (24 atoms, 50 k-points, bands at 4 k-points): 10 s on 16 vCPUs (AMD EPYC).", "Our DFT code, r²SCAN single point with band energies (24 atoms, 50 k-points, bands at 13 k-points): 24 s on 4 vCPUs (Intel Xeon).", "Our DFT code, r²SCAN DFPT Γ-point phonons, permittivity and Born charges with their ground state (24 atoms, 40 k-points, further k-points of its own for the field's response): 67 s on 16 vCPUs (AMD EPYC).", "pydefect, finite-size charge corrections, 19 runs: 2 to 5 s each on 4 vCPUs, summing to 57 s.", "Its runs, timed or not, include those on the perfect crystal, and any on an element, but not those behind its hull of competing phases."]}}